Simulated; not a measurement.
{"formula": "La2Th5O13", "space_group": "R3m", "property": "Bader charges", "method": {"name": "r²SCAN, with Bader's analysis of the density", "program": "our DFT code", "known_error": "In our tests on over 100 crystals, our DFT code's and VASP's mean charges of an element differed by 0.01 e in the median, and by about 0.3 e at most, in perchlorates, where our DFT code's match a calculation with all the electrons."}, "notes": ["Sites are numbered by element in the order of the structure's list, and are given only where an element's atoms differ by 0.05 e or more.", "A Bader charge is not an oxidation state: in a salt it's usually smaller, and in an alloy it also counts how the atoms share the space.", "Our own script averages the atoms' charges, and gives any maximum of the density on a bond between two like atoms of a non-metal or metalloid to those atoms.", "The values leave out spin–orbit coupling.", "The remaining notes are on the crystal's structure and ground state.", "The gap in r²SCAN is typically 20 to 30% too narrow, by our tests."], "structure": {"cell": {"a": 3.965, "c": 68.776}, "sites": [["La", "3a", 0, 0, 0], ["La", "3a", 0, 0, 0.2812], ["Th", "3a", 0, 0, 0.1399], ["Th", "3a", 0, 0, 0.4262], ["Th", "3a", 0, 0, 0.567], ["Th", "3a", 0, 0, 0.7126], ["Th", "3a", 0, 0, 0.8536], ["O", "3a", 0, 0, 0.0351], ["O", "3a", 0, 0, 0.1053], ["O", "3a", 0, 0, 0.1758], ["O", "3a", 0, 0, 0.2454], ["O", "3a", 0, 0, 0.3135], ["O", "3a", 0, 0, 0.3916], ["O", "3a", 0, 0, 0.4621], ["O", "3a", 0, 0, 0.5327], ["O", "3a", 0, 0, 0.6061], ["O", "3a", 0, 0, 0.6777], ["O", "3a", 0, 0, 0.7485], ["O", "3a", 0, 0, 0.8189], ["O", "3a", 0, 0, 0.8892]], "relaxed_in": "r²SCAN", "starting_structure": "a calculated one from the Materials Project"}, "values": {"mean_charges_e": {"La": 2.08, "Th": 2.77, "O": -1.39}, "charges_of_unlike_sites_e": {"La1": 2.13, "La2": 2.03}, "mean_basin_volumes_Å3": {"La": 20.6, "Th": 17.2, "O": 14.2}}, "ground_state": {"method": "r²SCAN", "program": "our DFT code", "energy_above_hull_meV_per_atom": 33, "magnetic_order": "none"}, "run_times": {"this_property": ["Our DFT code, r²SCAN single point with Bader charges (20 atoms, 169 k-points): 83 s on 4 vCPUs (Intel Xeon)."]}}